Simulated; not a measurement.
{"formula": "Co4Zn9", "space_group": "I-43m", "property": "magnetic ground state among collinear orders", "method": {"name": "r²SCAN", "program": "dft", "known_error": "On metals of V to Ni other than oxides and halides in our tests, it told rightly whether a magnet has a net moment or is an antiferromagnet in 82 of 96, made strong magnets' net moments 14% too large on average, and gave moments to 13 of 22 that have no magnetic order. Its competing phases and elements may have used any of our builds. Put on one zero, their energies agreed within 0.13 meV per atom in nine of ten, but about one magnetic run in fifty ended in another state."}, "notes": ["The moments are spins alone, and a site's is that within a sphere whose radius is about 0.4 of its atom's shortest bond.", "A label such as Co1 counts that element's sites, in the structure's order.", "Moments that are too large can reverse the polarisation's sign, as they do in iron.", "r²SCAN puts the magnetic metals Cr, Fe and Co too low in energy beside many of their compounds, so one that has been made can seem unstable, most of all where that element is among its competing phases.", "In our tests r²SCAN made most magnetic metals' net moments too large, a few by over half. A weak moment can be several times too large, and even a large one may not be real."], "caution": "Some of these results are doubtful; see the notes after them.", "structure": {"cell": {"a": 8.78}, "sites": [["Co", "8c", 0.0958, 0.0958, 0.0958], ["Co", "8c", 0.3335, 0.3335, 0.3335], ["Zn", "12e", 0.3549, 0, 0], ["Zn", "24g", 0.2018, 0.2018, 0.5541]], "relaxed_in": "r²SCAN", "starting_structure": "a guess, made by putting other elements into another crystal's structure, and relaxing or resizing it with learned potentials"}, "values": {"magnetic_order": "ferromagnetic", "kind_of_order_is_decided_in_this_method": true, "net_moment_μB_per_formula_unit": 6.36, "magnetisation_T": 0.44, "site_moments_μB": {"Co1": 1.85, "Co2": 1.52}, "spin_polarisation_at_fermi_level_percent": -24, "list_of_orders": [{"order": "parallel spins", "energy_meV_per_magnetic_atom": 0}, {"order": "spins opposed in none of the Co1–Co1 pairs at 2.38 Å, none of the Co1–Co2 pairs at 2.47 Å and all at 3.61 Å", "energy_meV_per_magnetic_atom": 21}, {"order": "spins opposed in none of the Co1–Co1 pairs at 2.38 Å, none of the Co1–Co2 pairs at 2.47 Å and half at 3.61 Å", "energy_meV_per_magnetic_atom": 22}]}, "ground_state": {"method": "r²SCAN", "program": "dft", "energy_above_hull_meV_per_atom": 21}, "notes_on_the_results": {"notes": ["By their coarse meshes of k-points, the list's energies can be several meV off.", "The polarisation is averaged over about 0.1 eV, and is negative since it favours the minority spin.", "This is the lowest state found from 11 collinear starts. The list's distances and energies, per Co, are from rougher runs with fewer k-points, on the structure relaxed from parallel spins. With the two compared states relaxed and with the full k-points, the best other state lies 14.6 meV per Co higher. The list leaves out further states, from +152 up.", "The minority spin has a gap of 0.17 eV, with the Fermi level within 0.05 eV of its lower edge."]}}